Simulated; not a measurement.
{"series": "Monolayers with Cd on the site of a cation", "what_changes": "the host", "about": "These values are gathered from the members' own records, and the series may have further members that aren't given here. A pair of members is compared in the methods that have both. The methods disagree on it if two put it in opposite orders, each by more than any stated margin, and it's otherwise too close to tell if one is within that margin. Signs are counted likewise. A percentage is null where the mean size is within the margin. Agreement between methods doesn't show that they're right.", "quantities": [{"quantity": "the neutral defect's formation energy, with every element from its own phase, in eV", "methods_and_checks": ["Plane-wave DFT, of single defects or pairs in free-standing monolayers, in cells of 72 to 252 sites at Γ, with no spin–orbit coupling. Each charge's lowest shape and spin was searched for, and charged cells are corrected to a lone defect. HSE06, r²SCAN+rVV10 and rev-vdW-DF2 are relaxed on their own lattices. The screened hybrid, whose exact exchange follows the sheet's screening, is a single point on HSE06's structure. X_Y is X on a site of Y, v a vacancy, ad an adatom and i an interstitial. The levels missed their lab check, by about 15% of the gap against 12 that were measured on substrates, and ordered those no better than chance. HSE06's type of doping was right in 24 of 26 cases. No formation energy was checked against a measurement."], "members": [{"member": "Cd_W in WS₂", "HSE06": 6.3, "r²SCAN+rVV10": 5.69, "rev-vdW-DF2": 5.75}, {"member": "Cd_W in WSe₂", "HSE06": 4.99, "r²SCAN+rVV10": 4.47, "rev-vdW-DF2": 4.56}, {"member": "Cd_Mo in MoSe₂", "HSE06": 5.39, "r²SCAN+rVV10": 4.88, "rev-vdW-DF2": 4.95}, {"member": "Cd_Mo in MoTe₂", "HSE06": 3.72, "r²SCAN+rVV10": 3.4, "rev-vdW-DF2": 3.58}, {"member": "Cd_B in h-BN", "note": "The defect bends or strains the whole cell, so its energies depend on the cell's size, and a substrate would change them.", "HSE06": 8.72, "r²SCAN+rVV10": 8.45, "rev-vdW-DF2": 8.15}, {"member": "Cd_In in InSe", "HSE06": 1.01, "r²SCAN+rVV10": 1.08, "rev-vdW-DF2": 0.89}, {"member": "Cd_Hf in HfS₂", "HSE06": 6.1, "r²SCAN+rVV10": 6.16, "rev-vdW-DF2": 5.73}, {"member": "Cd_Pt in PtSe₂", "note": "Its reservoir is a metal that HSE06 suits poorly.", "HSE06": 2.16, "r²SCAN+rVV10": 1.63, "rev-vdW-DF2": 1.56}, {"member": "Cd_Sn in SnS₂", "note": "At the charge 0, r²SCAN+rVV10 has another shape or spin than HSE06, and rev-vdW-DF2 starts from that.", "HSE06": 1.77, "r²SCAN+rVV10": 2.03, "rev-vdW-DF2": 1.77}, {"member": "Cd_Sn in SnSe₂", "HSE06": 1.18, "r²SCAN+rVV10": 1.42, "rev-vdW-DF2": 1.21}, {"member": "Cd_Ga in GaSe", "HSE06": 1.28, "r²SCAN+rVV10": 1.25, "rev-vdW-DF2": 1.16}, {"member": "Cd_Ga in GaS", "HSE06": 1.51, "r²SCAN+rVV10": 1.48, "rev-vdW-DF2": 1.39}, {"member": "Cd_Ga in GaTe", "HSE06": 0.97, "r²SCAN+rVV10": 0.93, "rev-vdW-DF2": 0.85}, {"member": "Cd_Sn in SnS", "HSE06": -0.01, "r²SCAN+rVV10": 0.02, "rev-vdW-DF2": 0.23}, {"member": "Cd_Sn in SnSe", "HSE06": -0.11, "r²SCAN+rVV10": -0.09, "rev-vdW-DF2": 0.11}, {"member": "Cd_Ge in GeS", "HSE06": -0.28, "r²SCAN+rVV10": -0.28, "rev-vdW-DF2": -0.07}, {"member": "Cd_Ge in GeSe", "HSE06": -0.49, "r²SCAN+rVV10": -0.5, "rev-vdW-DF2": -0.24}], "agreement": {"margin": 0.1, "all methods": {"on_each_member's_sign": {"agree": 14, "disagree": 1, "too_close_to_tell": 2}, "on_each_pair's_order": {"agree": 130, "disagree": 2, "too_close_to_tell": 4}}, "r²SCAN+rVV10 against HSE06": {"on_each_member's_sign": {"agree": 15, "disagree": 0, "too_close_to_tell": 2}, "on_each_pair's_order": {"agree": 130, "disagree": 2, "too_close_to_tell": 4}, "mean_difference": -0.129, "mean_absolute_difference_as_percent_of_the_mean_size": 7.7, "mean_absolute_difference_in_changes_between_members_as_percent_of_their_mean_size": 10.0}, "rev-vdW-DF2 against HSE06": {"on_each_member's_sign": {"agree": 14, "disagree": 1, "too_close_to_tell": 2}, "on_each_pair's_order": {"agree": 131, "disagree": 1, "too_close_to_tell": 4}, "mean_difference": -0.155, "mean_absolute_difference_as_percent_of_the_mean_size": 9.8, "mean_absolute_difference_in_changes_between_members_as_percent_of_their_mean_size": 11.1}}}, {"quantity": "the (+1/0) level, in eV above the middle of each method's own gap", "methods_and_checks": ["Plane-wave DFT, of single defects or pairs in free-standing monolayers, in cells of 72 to 252 sites at Γ, with no spin–orbit coupling. Each charge's lowest shape and spin was searched for, and charged cells are corrected to a lone defect. HSE06, r²SCAN+rVV10 and rev-vdW-DF2 are relaxed on their own lattices. The screened hybrid, whose exact exchange follows the sheet's screening, is a single point on HSE06's structure. X_Y is X on a site of Y, v a vacancy, ad an adatom and i an interstitial. The levels missed their lab check, by about 15% of the gap against 12 that were measured on substrates, and ordered those no better than chance. HSE06's type of doping was right in 24 of 26 cases. No formation energy was checked against a measurement."], "members": [{"member": "Cd_W in WS₂", "note": "HSE06's gap is 2.36 eV.", "HSE06": -0.88, "screened hybrid": -0.86, "r²SCAN+rVV10": -0.86, "rev-vdW-DF2": -0.85}, {"member": "Cd_W in WSe₂", "note": "HSE06's gap is 2.08 eV.", "HSE06": -0.85, "screened hybrid": -0.83, "r²SCAN+rVV10": -0.8, "rev-vdW-DF2": -0.77}, {"member": "Cd_Mo in MoSe₂", "note": "HSE06's gap is 1.98 eV.", "HSE06": -0.82, "screened hybrid": -0.78, "r²SCAN+rVV10": -0.75, "rev-vdW-DF2": -0.69}, {"member": "Cd_Mo in MoTe₂", "note": "HSE06's gap is 1.57 eV.", "HSE06": -0.57, "screened hybrid": -0.53, "r²SCAN+rVV10": -0.53, "rev-vdW-DF2": -0.53}, {"member": "Cd_B in h-BN", "note": "HSE06's gap is 5.67 eV.", "HSE06": -2.72, "screened hybrid": -2.57, "r²SCAN+rVV10": -2.83, "rev-vdW-DF2": -2.53}, {"member": "Cd_In in InSe", "note": "HSE06's gap is 2.27 eV.", "HSE06": -0.47, "screened hybrid": -0.64, "r²SCAN+rVV10": -0.88, "rev-vdW-DF2": -0.63}, {"member": "Cd_Hf in HfS₂", "note": "HSE06's gap is 2.18 eV. At the charge +1, r²SCAN+rVV10 has another shape or spin than HSE06, and rev-vdW-DF2 starts from that. At the charge +1 the carrier is lower when spread over the cell in r²SCAN+rVV10, where a higher state that holds it is counted. In HSE06 the charge +1 is never the lowest (negative U).", "HSE06": -1.16, "screened hybrid": -1.2, "r²SCAN+rVV10": -1.27, "rev-vdW-DF2": -1.18}, {"member": "Cd_Pt in PtSe₂", "note": "HSE06's gap is 1.98 eV. At the charge +1, r²SCAN+rVV10 has another shape or spin than HSE06, and rev-vdW-DF2 starts from that.", "HSE06": -0.81, "screened hybrid": -0.95, "r²SCAN+rVV10": -1.0, "rev-vdW-DF2": -0.84}, {"member": "Cd_Sn in SnS₂", "note": "HSE06's gap is 2.52 eV. At the charge 0, r²SCAN+rVV10 has another shape or spin than HSE06, and rev-vdW-DF2 starts from that.", "HSE06": -0.46, "screened hybrid": -0.49, "r²SCAN+rVV10": -0.53, "rev-vdW-DF2": -0.43}, {"member": "Cd_Sn in SnSe₂", "note": "HSE06's gap is 1.52 eV. In rev-vdW-DF2 a carrier spreads over the cell, unlike in HSE06.", "HSE06": -0.18, "screened hybrid": -0.22, "r²SCAN+rVV10": -0.23, "rev-vdW-DF2": 0.09}, {"member": "Cd_Ga in GaSe", "note": "HSE06's gap is 2.85 eV. At the charge +1, r²SCAN+rVV10 has another shape or spin than HSE06, and rev-vdW-DF2 starts from that.", "HSE06": -0.95, "screened hybrid": -1.13, "r²SCAN+rVV10": -1.35, "rev-vdW-DF2": -1.0}, {"member": "Cd_Ga in GaS", "note": "HSE06's gap is 3.24 eV.", "HSE06": -0.86, "screened hybrid": -1.04, "r²SCAN+rVV10": -1.25, "rev-vdW-DF2": -1.09}, {"member": "Cd_Ga in GaTe", "note": "HSE06's gap is 2.17 eV. At the charge +1, r²SCAN+rVV10 has another shape or spin than HSE06, and rev-vdW-DF2 starts from that.", "HSE06": -0.93, "screened hybrid": -1.1, "r²SCAN+rVV10": -1.07, "rev-vdW-DF2": -0.86}, {"member": "Cd_Sn in SnS", "note": "HSE06's gap is 2.23 eV. In HSE06 and the screened hybrid the perfect sheet's own level for trapped holes is deeper than this one or within 0.2 eV of it, so in this step the defect holds them little better, if at all. In HSE06 the charge +1 is never the lowest (negative U).", "HSE06": -1.14, "screened hybrid": -1.21}, {"member": "Cd_Sn in SnSe", "note": "No such level was found in or near the gap, though a (+2/0) level was."}, {"member": "Cd_Ge in GeS", "note": "HSE06's gap is 2.46 eV. In HSE06 and the screened hybrid the perfect sheet's own level for trapped holes is deeper than this one or within 0.2 eV of it, so in this step the defect holds them little better, if at all.", "HSE06": -1.53, "screened hybrid": -1.56}, {"member": "Cd_Ge in GeSe", "note": "No such level was found in or near the gap."}], "agreement": {"margin": 0.1, "all methods": {"on_each_member's_sign": {"agree": 14, "disagree": 0, "too_close_to_tell": 1}, "on_each_pair's_order": {"agree": 76, "disagree": 1, "too_close_to_tell": 28}}, "screened hybrid against HSE06": {"on_each_member's_sign": {"agree": 15, "disagree": 0}, "on_each_pair's_order": {"agree": 81, "disagree": 0, "too_close_to_tell": 24}, "mean_difference": -0.052, "mean_absolute_difference_as_percent_of_the_mean_size": 9.2, "mean_absolute_difference_in_changes_between_members_as_percent_of_their_mean_size": 19.6}, "r²SCAN+rVV10 against HSE06": {"on_each_member's_sign": {"agree": 13, "disagree": 0}, "on_each_pair's_order": {"agree": 52, "disagree": 1, "too_close_to_tell": 25}, "mean_difference": -0.13, "mean_absolute_difference_as_percent_of_the_mean_size": 17.6, "mean_absolute_difference_in_changes_between_members_as_percent_of_their_mean_size": 35.1}, "rev-vdW-DF2 against HSE06": {"on_each_member's_sign": {"agree": 12, "disagree": 0, "too_close_to_tell": 1}, "on_each_pair's_order": {"agree": 55, "disagree": 0, "too_close_to_tell": 23}, "mean_difference": 0.0269, "mean_absolute_difference_as_percent_of_the_mean_size": 11.4, "mean_absolute_difference_in_changes_between_members_as_percent_of_their_mean_size": 27.3}}}, {"quantity": "the (0/-1) level, in eV above the middle of each method's own gap", "methods_and_checks": ["Plane-wave DFT, of single defects or pairs in free-standing monolayers, in cells of 72 to 252 sites at Γ, with no spin–orbit coupling. Each charge's lowest shape and spin was searched for, and charged cells are corrected to a lone defect. HSE06, r²SCAN+rVV10 and rev-vdW-DF2 are relaxed on their own lattices. The screened hybrid, whose exact exchange follows the sheet's screening, is a single point on HSE06's structure. X_Y is X on a site of Y, v a vacancy, ad an adatom and i an interstitial. The levels missed their lab check, by about 15% of the gap against 12 that were measured on substrates, and ordered those no better than chance. HSE06's type of doping was right in 24 of 26 cases. No formation energy was checked against a measurement."], "members": [{"member": "Cd_W in WS₂", "note": "HSE06's gap is 2.36 eV.", "HSE06": 0.13, "screened hybrid": 0.15, "r²SCAN+rVV10": 0.18, "rev-vdW-DF2": 0.16}, {"member": "Cd_W in WSe₂", "note": "HSE06's gap is 2.08 eV.", "HSE06": -0.02, "screened hybrid": 0.0, "r²SCAN+rVV10": 0.02, "rev-vdW-DF2": 0.08}, {"member": "Cd_Mo in MoSe₂", "note": "HSE06's gap is 1.98 eV.", "HSE06": -0.04, "screened hybrid": -0.01, "r²SCAN+rVV10": 0.01, "rev-vdW-DF2": 0.07}, {"member": "Cd_Mo in MoTe₂", "note": "HSE06's gap is 1.57 eV.", "HSE06": 0.05, "screened hybrid": 0.07, "r²SCAN+rVV10": 0.08, "rev-vdW-DF2": 0.11}, {"member": "Cd_B in h-BN", "note": "HSE06's gap is 5.67 eV.", "HSE06": -0.6, "screened hybrid": -0.38, "r²SCAN+rVV10": -0.71, "rev-vdW-DF2": -0.51}, {"member": "Cd_In in InSe", "note": "HSE06's gap is 2.27 eV.", "HSE06": -0.14, "screened hybrid": -0.14, "r²SCAN+rVV10": -0.23, "rev-vdW-DF2": -0.04}, {"member": "Cd_Hf in HfS₂", "note": "HSE06's gap is 2.18 eV. The defect overlaps its images, so this value depends on the cell's size. In r²SCAN+rVV10 it moves by -0.12 eV from Γ to the zone's boundary. In r²SCAN+rVV10, rev-vdW-DF2 and r²SCAN+rVV10 with spin–orbit coupling a carrier spreads over the cell, unlike in HSE06. In HSE06 the charge -1 is never the lowest (negative U).", "HSE06": 0.04, "screened hybrid": -0.17, "r²SCAN+rVV10": -0.35, "rev-vdW-DF2": -0.38}, {"member": "Cd_Pt in PtSe₂", "note": "HSE06's gap is 1.98 eV.", "HSE06": -0.06, "screened hybrid": -0.04, "r²SCAN+rVV10": -0.05, "rev-vdW-DF2": 0.02}, {"member": "Cd_Sn in SnS₂", "note": "HSE06's gap is 2.52 eV. At the charge 0, r²SCAN+rVV10 has another shape or spin than HSE06, and rev-vdW-DF2 starts from that. In HSE06 the charge -1 is never the lowest (negative U).", "HSE06": 0.58, "screened hybrid": 0.36, "r²SCAN+rVV10": 0.09, "rev-vdW-DF2": 0.27}, {"member": "Cd_Sn in SnSe₂", "note": "HSE06's gap is 1.52 eV.", "HSE06": 0.58, "screened hybrid": 0.38, "r²SCAN+rVV10": 0.18, "rev-vdW-DF2": 0.34}, {"member": "Cd_Ga in GaSe", "note": "HSE06's gap is 2.85 eV.", "HSE06": -0.4, "screened hybrid": -0.38, "r²SCAN+rVV10": -0.48, "rev-vdW-DF2": -0.23}, {"member": "Cd_Ga in GaS", "note": "HSE06's gap is 3.24 eV.", "HSE06": -0.39, "screened hybrid": -0.38, "r²SCAN+rVV10": -0.45, "rev-vdW-DF2": -0.4}, {"member": "Cd_Ga in GaTe", "note": "HSE06's gap is 2.17 eV.", "HSE06": -0.29, "screened hybrid": -0.26, "r²SCAN+rVV10": -0.26, "rev-vdW-DF2": -0.15}, {"member": "Cd_Sn in SnS", "note": "HSE06's gap is 2.23 eV. In HSE06 and the screened hybrid the perfect sheet's own level for trapped electrons is deeper than this one or within 0.2 eV of it, so in this step the defect holds them little better, if at all. In the screened hybrid the charge -1 is never the lowest (negative U).", "HSE06": 1.11, "screened hybrid": 1.1, "r²SCAN+rVV10": 1.03}, {"member": "Cd_Sn in SnSe", "note": "HSE06's gap is 1.60 eV. In HSE06 and the screened hybrid the perfect sheet's own level for trapped electrons is deeper than this one or within 0.2 eV of it, so in this step the defect holds them little better, if at all. In HSE06 the charge -1 is never the lowest (negative U).", "HSE06": 0.88, "screened hybrid": 0.83, "r²SCAN+rVV10": 0.84}, {"member": "Cd_Ge in GeS", "note": "HSE06's gap is 2.46 eV.", "HSE06": 1.19, "screened hybrid": 1.16, "r²SCAN+rVV10": 1.11, "rev-vdW-DF2": 1.09}, {"member": "Cd_Ge in GeSe", "note": "HSE06's gap is 1.91 eV. In HSE06 and the screened hybrid the perfect sheet's own level for trapped electrons is deeper than this one or within 0.2 eV of it, so in this step the defect holds them little better, if at all.", "HSE06": 1.07, "screened hybrid": 1.03, "r²SCAN+rVV10": 0.99, "rev-vdW-DF2": 0.73}], "agreement": {"margin": 0.1, "all methods": {"on_each_member's_sign": {"agree": 10, "disagree": 0, "too_close_to_tell": 7}, "on_each_pair's_order": {"agree": 101, "disagree": 3, "too_close_to_tell": 32}}, "screened hybrid against HSE06": {"on_each_member's_sign": {"agree": 12, "disagree": 0, "too_close_to_tell": 5}, "on_each_pair's_order": {"agree": 114, "disagree": 0, "too_close_to_tell": 22}, "mean_difference": -0.0218, "mean_absolute_difference_as_percent_of_the_mean_size": 15.2, "mean_absolute_difference_in_changes_between_members_as_percent_of_their_mean_size": 16.6}, "r²SCAN+rVV10 against HSE06": {"on_each_member's_sign": {"agree": 11, "disagree": 0, "too_close_to_tell": 6}, "on_each_pair's_order": {"agree": 108, "disagree": 1, "too_close_to_tell": 27}, "mean_difference": -0.0994, "mean_absolute_difference_as_percent_of_the_mean_size": 27.9, "mean_absolute_difference_in_changes_between_members_as_percent_of_their_mean_size": 25.9}, "rev-vdW-DF2 against HSE06": {"on_each_member's_sign": {"agree": 9, "disagree": 0, "too_close_to_tell": 6}, "on_each_pair's_order": {"agree": 81, "disagree": 3, "too_close_to_tell": 21}, "mean_difference": -0.036, "mean_absolute_difference_as_percent_of_the_mean_size": 41.2, "mean_absolute_difference_in_changes_between_members_as_percent_of_their_mean_size": 36.8}}}]}